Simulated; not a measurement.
{"material": "amorphous Zr₀.₇Ti₀.₃O₁.₄₅N₀.₃₆ on 4H-SiC", "family": "amorphous insulators on GaN and silicon carbide", "design": {"channel": "4H-SiC", "host": "Zr", "guest": "Ti", "share": 0.3, "nitrogen": 0.2}, "what": "one periodic stack of amorphous Zr₀.₇Ti₀.₃O₁.₄₅N₀.₃₆ and 4H-SiC(0001), with two interfaces", "formula": "Ti10Zr23C120H24N14O57Si120", "method": "Quenched from the melt with the learned potential PET-MAD, and partly relaxed in r²SCAN with the channel's inner planes held. The barriers use this stack's line-up, HSE06 edges for the channel, and dielectric-dependent PBE0 edges for the vibrating glass. The channel is two mirrored halves, whose backs are capped with hydrogen and face each other across a gap.", "check_against_measurements": {"summary": "Barriers for holes were compared with 18 photoemission values from three groups, mostly of simple oxides on GaN. A change of insulator within one group's values was 0.63 eV off, against 1.03 eV for predicting no change, but among the metal oxides alone it was hardly better than predicting no change. Barriers for electrons failed the same check (1.6 eV off, no better than no change), and oxynitrides, the interface's own dipole and the other properties are unchecked.", "properties": {"barrier for holes": {"bar": "missed, with an error in a change of 0.63 eV, where 0.5 was allowed and predicting no change gives 1.03", "least_change_taken_as_resolved": "0.65 eV"}}, "failed": {"barrier for electrons": "an error in a change of 1.63 eV, against a bar of 0.50 and 1.60 for predicting no change"}}, "known_limit": "Against 12 measured cases on GaN and SiC, ten of this method's conduction edges were within about 0.8 eV, as often high as low. MgO's was about 3 eV too low, and that of an oxide of Al and Ti 1.5 eV too high. So a change in the barrier for electrons between insulators was no better than predicting none.", "caveats": ["By our own rule, a cell is partly crystallised if its cations' strongest Bragg peak is over half a perfect crystal's. Glassy ones have 0.15 to 0.4 of it, and some lie between.", "The hybrid's gaps of these glasses can miss those of real films by about 2 eV either way. Silica's is 9.9 eV against a measured 8.9 (Afanas'ev and Stesmans, 2000), and MgO's barriers on GaN are 2.3 eV for holes and 0.1 for electrons, against a measured 1.2 and 2.8 (Supardan and colleagues, 2019)."], "quench_ps": 14.1, "partly_crystallised": false, "strongest_bragg_peak_of_the_cations": 0.313, "barriers_ev": {"electrons": -0.595, "holes": 1.367}, "r2scan_gap_at_one_k_point_ev": 1.8, "largest_force_left_ev_angstrom": 0.094, "structure_from_learned_potential": {"lattice_angstrom": [[9.228, 5.328, 0.0], [-9.228, 5.328, 0.0], [0.0, 0.0, 43.523]], "sites_fractional": [["Si", 0.0041, 0.5056, 0.6301], ["Si", 0.1683, 0.8374, 0.6307], ["Si", 0.0025, 0.0054, 0.6305], ["Si", 0.1697, 0.3379, 0.63], ["Si", 0.3359, 0.6704, 0.6294], ["Si", 0.3353, 0.1709, 0.6301], ["Si", 0.5023, 0.5012, 0.6309], ["Si", 0.6689, 0.837, 0.6301], ["Si", 0.5018, 0.0049, 0.6299], ["Si", 0.6709, 0.3369, 0.6306], ["Si", 0.837, 0.6693, 0.6295], ["Si", 0.8351, 0.1686, 0.6293], ["C", 0.1689, 0.6709, 0.6153], ["C", 0.3344, 0.0035, 0.6159], ["C", 0.1696, 0.1706, 0.6155], ["C", 0.3369, 0.5036, 0.6158], ["C", 0.5026, 0.8378, 0.6158], ["C", 0.5028, 0.3351, 0.6159], ["C", 0.6688, 0.669, 0.6163], ["C", 0.8352, 0.0022, 0.6154], ["C", 0.6684, 0.1697, 0.6153], ["C", 0.8361, 0.5026, 0.6155], ["C", 0.0019, 0.837, 0.6156], ["C", 0.0023, 0.3374, 0.616], ["Si", 0.1667, 0.6674, 0.572], ["Si", 0.3333, 0.0006, 0.5721], ["Si", 0.1672, 0.1672, 0.5721], ["Si", 0.334, 0.5004, 0.5722], ["Si", 0.5005, 0.8343, 0.5721], ["Si", 0.5003, 0.3333, 0.5722], ["Si", 0.6669, 0.667, 0.5723], ["Si", 0.8336, 0.0001, 0.572], ["Si", 0.6666, 0.1672, 0.572], ["Si", 0.8338, 0.5003, 0.572], ["Si", 0.0004, 0.8339, 0.5721], ["Si", 0.0004, 0.3342, 0.5722], ["C", 0.1667, 0.5, 0.5575], ["C", 0.3333, 0.8333, 0.5575], ["C", 0.1667, 1.0, 0.5575], ["C", 0.3333, 0.3333, 0.5575], ["C", 0.5, 0.6667, 0.5575], ["C", 0.5, 0.1667, 0.5575], ["C", 0.6667, 0.5, 0.5575], ["C", 0.8333, 0.8333, 0.5575], ["C", 0.6667, 1.0, 0.5575], ["C", 0.8333, 0.3333, 0.5575], ["C", 0.0, 0.6667, 0.5575], ["C", 0.0, 0.1667, 0.5575], ["Si", 0.1667, 0.5, 0.5139], ["Si", 0.3333, 0.8333, 0.5139], ["Si", 0.1667, 1.0, 0.5139], ["Si", 0.3333, 0.3333, 0.5139], ["Si", 0.5, 0.6667, 0.5139], ["Si", 0.5, 0.1667, 0.5139], ["Si", 0.6667, 0.5, 0.5139], ["Si", 0.8333, 0.8333, 0.5139], ["Si", 0.6667, 1.0, 0.5139], ["Si", 0.8333, 0.3333, 0.5139], ["Si", 0.0, 0.6667, 0.5139], ["Si", 0.0, 0.1667, 0.5139], ["C", 0.1667, 0.6667, 0.4995], ["C", 0.3333, 0.0, 0.4995], ["C", 0.1667, 0.1667, 0.4995], ["C", 0.3333, 0.5, 0.4995], ["C", 0.5, 0.8333, 0.4995], ["C", 0.5, 0.3333, 0.4995], ["C", 0.6667, 0.6667, 0.4995], ["C", 0.8333, 0.0, 0.4995], ["C", 0.6667, 0.1667, 0.4995], ["C", 0.8333, 0.5, 0.4995], ["C", 0.0, 0.8333, 0.4995], ["C", 0.0, 0.3333, 0.4995], ["Si", 0.1667, 0.6667, 0.4561], ["Si", 0.3333, 0.0, 0.4561], ["Si", 0.1667, 0.1667, 0.4561], ["Si", 0.3333, 0.5, 0.4561], ["Si", 0.5, 0.8333, 0.4561], ["Si", 0.5, 0.3333, 0.4561], ["Si", 0.6667, 0.6667, 0.4561], ["Si", 0.8333, 0.0, 0.4561], ["Si", 0.6667, 0.1667, 0.4561], ["Si", 0.8333, 0.5, 0.4561], ["Si", 0.0, 0.8333, 0.4561], ["Si", 0.0, 0.3333, 0.4561], ["C", 1.0, 0.5, 0.4418], ["C", 0.1667, 0.8333, 0.4418], ["C", 0.0, 0.0, 0.4418], ["C", 0.1667, 0.3333, 0.4418], ["C", 0.3333, 0.6667, 0.4418], ["C", 0.3333, 0.1667, 0.4418], ["C", 0.5, 0.5, 0.4418], ["C", 0.6667, 0.8333, 0.4418], ["C", 0.5, 1.0, 0.4418], ["C", 0.6667, 0.3333, 0.4418], ["C", 0.8333, 0.6667, 0.4418], ["C", 0.8333, 0.1667, 0.4418], ["Si", 1.0, 0.5, 0.3982], ["Si", 0.1667, 0.8333, 0.3982], ["Si", 0.0, 0.0, 0.3982], ["Si", 0.1667, 0.3333, 0.3982], ["Si", 0.3333, 0.6667, 0.3982], ["Si", 0.3333, 0.1667, 0.3982], ["Si", 0.5, 0.5, 0.3982], ["Si", 0.6667, 0.8333, 0.3982], ["Si", 0.5, 1.0, 0.3982], ["Si", 0.6667, 0.3333, 0.3982], ["Si", 0.8333, 0.6667, 0.3982], ["Si", 0.8333, 0.1667, 0.3982], ["C", 0.1667, 0.6667, 0.3838], ["C", 0.3333, 0.0, 0.3838], ["C", 0.1667, 0.1667, 0.3838], ["C", 0.3333, 0.5, 0.3838], ["C", 0.5, 0.8333, 0.3838], ["C", 0.5, 0.3333, 0.3838], ["C", 0.6667, 0.6667, 0.3838], ["C", 0.8333, 0.0, 0.3838], ["C", 0.6667, 0.1667, 0.3838], ["C", 0.8333, 0.5, 0.3838], ["C", 0.0, 0.8333, 0.3838], ["C", 0.0, 0.3333, 0.3838], ["H", 0.1667, 0.6667, 0.3592], ["H", 0.3333, 0.0, 0.3592], ["H", 0.1667, 0.1667, 0.3592], ["H", 0.3333, 0.5, 0.3592], ["H", 0.5, 0.8333, 0.3592], ["H", 0.5, 0.3333, 0.3592], ["H", 0.6667, 0.6667, 0.3592], ["H", 0.8333, 0.0, 0.3592], ["H", 0.6667, 0.1667, 0.3592], ["H", 0.8333, 0.5, 0.3592], ["H", 0.0, 0.8333, 0.3592], ["H", 0.0, 0.3333, 0.3592], ["Si", 0.996, 0.4983, 0.0], ["Si", 0.1632, 0.8346, 0.0005], ["Si", 0.998, 0.9984, 0.9991], ["Si", 0.1635, 0.3341, 0.9988], ["Si", 0.3312, 0.6651, 0.0001], ["Si", 0.3308, 0.1668, 0.0003], ["Si", 0.4983, 0.4997, 0.0002], ["Si", 0.6652, 0.8359, 0.9994], ["Si", 0.4965, 0.9966, 0.9986], ["Si", 0.6636, 0.3321, 0.0011], ["Si", 0.8319, 0.668, 0.9993], ["Si", 0.8341, 0.1689, 0.9997], ["C", 0.1641, 0.6661, 0.014], ["C", 0.3319, 0.9999, 0.0143], ["C", 0.1642, 0.1675, 0.0135], ["C", 0.3308, 0.4988, 0.0143], ["C", 0.4973, 0.8323, 0.0142], ["C", 0.4982, 0.3334, 0.0149], ["C", 0.6654, 0.6683, 0.0137], ["C", 0.8325, 0.001, 0.0138], ["C", 0.6644, 0.1647, 0.0139], ["C", 0.8306, 0.4999, 0.0141], ["C", 0.9972, 0.8328, 0.0148], ["C", 0.9994, 0.3346, 0.0146], ["Si", 0.1662, 0.6665, 0.0576], ["Si", 0.3333, 1.0, 0.0577], ["Si", 0.1661, 0.1669, 0.0574], ["Si", 0.3327, 0.4996, 0.0577], ["Si", 0.4996, 0.8333, 0.0576], ["Si", 0.4996, 0.3333, 0.0581], ["Si", 0.6666, 0.6673, 0.0575], ["Si", 0.8332, 0.0002, 0.0574], ["Si", 0.6661, 0.1659, 0.0576], ["Si", 0.833, 0.5001, 0.0578], ["Si", 0.9994, 0.8333, 0.0578], ["Si", 0.0002, 0.3336, 0.0578], ["C", 0.1667, 0.5, 0.0722], ["C", 0.3333, 0.8333, 0.0722], ["C", 0.1667, 1.0, 0.0722], ["C", 0.3333, 0.3333, 0.0722], ["C", 0.5, 0.6667, 0.0722], ["C", 0.5, 0.1667, 0.0722], ["C", 0.6667, 0.5, 0.0722], ["C", 0.8333, 0.8333, 0.0722], ["C", 0.6667, 1.0, 0.0722], ["C", 0.8333, 0.3333, 0.0722], ["C", 0.0, 0.6667, 0.0722], ["C", 0.0, 0.1667, 0.0722], ["Si", 0.1667, 0.5, 0.1157], ["Si", 0.3333, 0.8333, 0.1157], ["Si", 0.1667, 1.0, 0.1157], ["Si", 0.3333, 0.3333, 0.1157], ["Si", 0.5, 0.6667, 0.1157], ["Si", 0.5, 0.1667, 0.1157], ["Si", 0.6667, 0.5, 0.1157], ["Si", 0.8333, 0.8333, 0.1157], ["Si", 0.6667, 1.0, 0.1157], ["Si", 0.8333, 0.3333, 0.1157], ["Si", 0.0, 0.6667, 0.1157], ["Si", 0.0, 0.1667, 0.1157], ["C", 0.1667, 0.6667, 0.1302], ["C", 0.3333, 0.0, 0.1302], ["C", 0.1667, 0.1667, 0.1302], ["C", 0.3333, 0.5, 0.1302], ["C", 0.5, 0.8333, 0.1302], ["C", 0.5, 0.3333, 0.1302], ["C", 0.6667, 0.6667, 0.1302], ["C", 0.8333, 0.0, 0.1302], ["C", 0.6667, 0.1667, 0.1302], ["C", 0.8333, 0.5, 0.1302], ["C", 0.0, 0.8333, 0.1302], ["C", 0.0, 0.3333, 0.1302], ["Si", 0.1667, 0.6667, 0.1736], ["Si", 0.3333, 0.0, 0.1736], ["Si", 0.1667, 0.1667, 0.1736], ["Si", 0.3333, 0.5, 0.1736], ["Si", 0.5, 0.8333, 0.1736], ["Si", 0.5, 0.3333, 0.1736], ["Si", 0.6667, 0.6667, 0.1736], ["Si", 0.8333, 0.0, 0.1736], ["Si", 0.6667, 0.1667, 0.1736], ["Si", 0.8333, 0.5, 0.1736], ["Si", 0.0, 0.8333, 0.1736], ["Si", 0.0, 0.3333, 0.1736], ["C", 1.0, 0.5, 0.1879], ["C", 0.1667, 0.8333, 0.1879], ["C", 0.0, 0.0, 0.1879], ["C", 0.1667, 0.3333, 0.1879], ["C", 0.3333, 0.6667, 0.1879], ["C", 0.3333, 0.1667, 0.1879], ["C", 0.5, 0.5, 0.1879], ["C", 0.6667, 0.8333, 0.1879], ["C", 0.5, 1.0, 0.1879], ["C", 0.6667, 0.3333, 0.1879], ["C", 0.8333, 0.6667, 0.1879], ["C", 0.8333, 0.1667, 0.1879], ["Si", 1.0, 0.5, 0.2314], ["Si", 0.1667, 0.8333, 0.2314], ["Si", 0.0, 0.0, 0.2314], ["Si", 0.1667, 0.3333, 0.2314], ["Si", 0.3333, 0.6667, 0.2314], ["Si", 0.3333, 0.1667, 0.2314], ["Si", 0.5, 0.5, 0.2314], ["Si", 0.6667, 0.8333, 0.2314], ["Si", 0.5, 1.0, 0.2314], ["Si", 0.6667, 0.3333, 0.2314], ["Si", 0.8333, 0.6667, 0.2314], ["Si", 0.8333, 0.1667, 0.2314], ["C", 0.1667, 0.6667, 0.2459], ["C", 0.3333, 0.0, 0.2459], ["C", 0.1667, 0.1667, 0.2459], ["C", 0.3333, 0.5, 0.2459], ["C", 0.5, 0.8333, 0.2459], ["C", 0.5, 0.3333, 0.2459], ["C", 0.6667, 0.6667, 0.2459], ["C", 0.8333, 0.0, 0.2459], ["C", 0.6667, 0.1667, 0.2459], ["C", 0.8333, 0.5, 0.2459], ["C", 0.0, 0.8333, 0.2459], ["C", 0.0, 0.3333, 0.2459], ["H", 0.1667, 0.6667, 0.2705], ["H", 0.3333, 0.0, 0.2705], ["H", 0.1667, 0.1667, 0.2705], ["H", 0.3333, 0.5, 0.2705], ["H", 0.5, 0.8333, 0.2705], ["H", 0.5, 0.3333, 0.2705], ["H", 0.6667, 0.6667, 0.2705], ["H", 0.8333, 0.0, 0.2705], ["H", 0.6667, 0.1667, 0.2705], ["H", 0.8333, 0.5, 0.2705], ["H", 0.0, 0.8333, 0.2705], ["H", 0.0, 0.3333, 0.2705], ["N", 0.8154, 0.1509, 0.8464], ["N", 0.4797, 0.7046, 0.9093], ["Ti", 0.8421, 0.0148, 0.8753], ["Zr", 0.9932, 0.8499, 0.696], ["O", 0.6948, 0.3771, 0.781], ["Zr", 0.2752, 0.5946, 0.8742], ["O", 0.1609, 0.3447, 0.9606], ["O", 0.8164, 0.8424, 0.8992], ["N", 0.2212, 0.4612, 0.7849], ["O", 0.0917, 0.7513, 0.7802], ["O", 0.0033, 0.0615, 0.8538], ["O", 0.3417, 0.3439, 0.7244], ["O", 0.5053, 0.572, 0.7844], ["O", 0.8242, 0.1634, 0.6666], ["Zr", 0.5217, 0.3623, 0.7006], ["O", 0.9886, 0.4957, 0.9618], ["O", 0.6652, 0.8384, 0.6679], ["N", 0.6837, 0.3477, 0.6708], ["O", 0.3254, 0.8631, 0.7223], ["O", 0.9627, 0.4776, 0.788], ["Zr", 0.1907, 0.6458, 0.8019], ["Ti", 0.7636, 0.2892, 0.8043], ["O", 0.154, 0.83, 0.9628], ["Zr", 0.8561, 0.5733, 0.7631], ["Zr", 0.1495, 0.6755, 0.9344], ["O", 0.3421, 0.1701, 0.9627], ["N", 0.3555, 0.0818, 0.7771], ["O", 0.2909, 0.778, 0.8989], ["Ti", 0.6668, 0.7061, 0.8077], ["O", 0.1637, 0.6908, 0.8452], ["Zr", 0.3498, 0.4975, 0.9329], ["O", 0.6545, 0.3277, 0.9627], ["O", 0.6035, 0.0988, 0.7958], ["O", 0.8507, 0.1866, 0.9624], ["O", 0.8498, 0.6685, 0.6679], ["Zr", 0.6957, 0.1721, 0.698], ["Zr", 0.8547, 0.0257, 0.7589], ["O", 0.3297, 0.6735, 0.6669], ["O", 0.6601, 0.8478, 0.9619], ["O", 0.3277, 0.6604, 0.962], ["Zr", 0.1442, 0.1893, 0.6989], ["O", 0.3999, 0.6764, 0.834], ["Ti", 0.5604, 0.8817, 0.9319], ["Ti", 0.3401, 0.0159, 0.6951], ["O", 0.3382, 0.1745, 0.6695], ["N", 0.6708, 0.008, 0.7305], ["Zr", 0.1907, 0.6769, 0.6958], ["O", 0.5731, 0.5648, 0.8383], ["Zr", 0.5515, 0.9081, 0.8241], ["Zr", 0.6721, 0.1834, 0.8765], ["O", 0.9582, 0.1638, 0.906], ["O", 0.3861, 0.823, 0.7882], ["Zr", 0.6121, 0.657, 0.8818], ["Zr", 0.4362, 0.1594, 0.8191], ["Ti", 0.3606, 0.4687, 0.8183], ["O", 0.0181, 0.0544, 0.79], ["Zr", 0.1458, 0.9601, 0.7852], ["N", 0.4996, 0.1536, 0.7191], ["Ti", 0.8359, 0.5062, 0.6953], ["N", 0.0126, 0.1929, 0.7325], ["O", 0.8333, 0.6659, 0.9617], ["N", 0.4627, 0.011, 0.8514], ["O", 0.1692, 0.3343, 0.6674], ["O", 0.1678, 0.0109, 0.7201], ["O", 0.661, 0.2988, 0.8387], ["N", 0.495, 0.9959, 0.9585], ["O", 0.5013, 0.0204, 0.6681], ["O", 0.1621, 0.9661, 0.8999], ["Ti", 0.4906, 0.1609, 0.9437], ["O", 0.5171, 0.1911, 0.904], ["O", 0.8289, 0.3336, 0.909], ["O", 0.6674, 0.0096, 0.9007], ["O", 0.8889, 0.2118, 0.7859], ["O", 0.3428, 0.294, 0.8209], ["O", 0.4888, 0.4944, 0.9629], ["O", 0.1506, 0.4896, 0.9133], ["O", 0.1682, 0.4126, 0.8431], ["O", 0.0112, 0.5232, 0.6684], ["O", 0.8175, 0.7014, 0.7909], ["O", 0.5018, 0.6982, 0.7256], ["Zr", 0.0192, 0.2091, 0.8248], ["Zr", 0.3671, 0.5182, 0.7472], ["N", 0.9835, 0.6698, 0.9121], ["O", 0.6833, 0.8384, 0.8485], ["O", 0.857, 0.3606, 0.7227], ["O", 0.9954, 0.6612, 0.7217], ["Zr", 0.9852, 0.8615, 0.9261], ["Ti", 0.6584, 0.8428, 0.7092], ["Ti", 0.9697, 0.2973, 0.9307], ["O", 0.6854, 0.8797, 0.7907], ["O", 0.3708, 0.466, 0.8874], ["O", 0.6644, 0.527, 0.9032], ["N", 0.7067, 0.5077, 0.7239], ["Zr", 0.0196, 0.3685, 0.7507], ["O", 0.9979, 0.9865, 0.9621], ["O", 0.5053, 0.4886, 0.6681], ["O", 0.8304, 0.8626, 0.7274], ["Zr", 0.2426, 0.8952, 0.868], ["Zr", 0.4721, 0.9989, 0.755], ["Zr", 0.7993, 0.5017, 0.9285], ["N", 0.0084, 0.0114, 0.6698], ["N", 0.1721, 0.844, 0.6708], ["O", 0.1926, 0.5348, 0.7283], ["O", 0.2146, 0.9922, 0.8291]]}, "structure_after_r2scan": {"lattice_angstrom": [[9.228, 5.328, 0.0], [-9.228, 5.328, 0.0], [0.0, 0.0, 43.523]], "sites_fractional": [["Si", 0.0039, 0.5037, 0.6298], ["Si", 0.1686, 0.8353, 0.6306], ["Si", 0.0018, 0.0033, 0.6304], ["Si", 0.169, 0.3356, 0.6298], ["Si", 0.3354, 0.6683, 0.6292], ["Si", 0.3352, 0.1691, 0.6298], ["Si", 0.502, 0.4995, 0.6308], ["Si", 0.6682, 0.8353, 0.6298], ["Si", 0.5018, 0.0033, 0.6297], ["Si", 0.671, 0.3355, 0.6304], ["Si", 0.8366, 0.6679, 0.6294], ["Si", 0.8347, 0.167, 0.6291], ["C", 0.1689, 0.6691, 0.6151], ["C", 0.3346, 0.0021, 0.6157], ["C", 0.1693, 0.1689, 0.6154], ["C", 0.3365, 0.5018, 0.6158], ["C", 0.502, 0.8361, 0.6157], ["C", 0.5027, 0.3338, 0.6158], ["C", 0.6685, 0.6676, 0.6163], ["C", 0.8347, 0.0008, 0.6153], ["C", 0.6683, 0.1684, 0.6152], ["C", 0.836, 0.5016, 0.6154], ["C", 0.0018, 0.8354, 0.6156], ["C", 0.0019, 0.3356, 0.6158], ["Si", 0.1667, 0.6671, 0.5719], ["Si", 0.3333, 0.0002, 0.5721], ["Si", 0.1672, 0.1668, 0.572], ["Si", 0.3339, 0.5001, 0.5722], ["Si", 0.5004, 0.834, 0.572], ["Si", 0.5004, 0.3331, 0.5722], ["Si", 0.6669, 0.6667, 0.5723], ["Si", 0.8335, 0.9998, 0.572], ["Si", 0.6666, 0.167, 0.5719], ["Si", 0.8337, 0.5, 0.5719], ["Si", 0.0004, 0.8337, 0.5721], ["Si", 0.0003, 0.3339, 0.5721], ["C", 0.1667, 0.5, 0.5575], ["C", 0.3333, 0.8333, 0.5575], ["C", 0.1667, 1.0, 0.5575], ["C", 0.3333, 0.3333, 0.5575], ["C", 0.5, 0.6667, 0.5575], ["C", 0.5, 0.1667, 0.5575], ["C", 0.6667, 0.5, 0.5575], ["C", 0.8333, 0.8333, 0.5575], ["C", 0.6667, 1.0, 0.5575], ["C", 0.8333, 0.3333, 0.5575], ["C", 0.0, 0.6667, 0.5575], ["C", 0.0, 0.1667, 0.5575], ["Si", 0.1667, 0.5, 0.5139], ["Si", 0.3333, 0.8333, 0.5139], ["Si", 0.1667, 1.0, 0.5139], ["Si", 0.3333, 0.3333, 0.5139], ["Si", 0.5, 0.6667, 0.5139], ["Si", 0.5, 0.1667, 0.5139], ["Si", 0.6667, 0.5, 0.5139], ["Si", 0.8333, 0.8333, 0.5139], ["Si", 0.6667, 1.0, 0.5139], ["Si", 0.8333, 0.3333, 0.5139], ["Si", 0.0, 0.6667, 0.5139], ["Si", 0.0, 0.1667, 0.5139], ["C", 0.1667, 0.6667, 0.4995], ["C", 0.3333, 0.0, 0.4995], ["C", 0.1667, 0.1667, 0.4995], ["C", 0.3333, 0.5, 0.4995], ["C", 0.5, 0.8333, 0.4995], ["C", 0.5, 0.3333, 0.4995], ["C", 0.6667, 0.6667, 0.4995], ["C", 0.8333, 0.0, 0.4995], ["C", 0.6667, 0.1667, 0.4995], ["C", 0.8333, 0.5, 0.4995], ["C", 0.0, 0.8333, 0.4995], ["C", 0.0, 0.3333, 0.4995], ["Si", 0.1667, 0.6667, 0.4561], ["Si", 0.3333, 0.0, 0.4561], ["Si", 0.1667, 0.1667, 0.4561], ["Si", 0.3333, 0.5, 0.4561], ["Si", 0.5, 0.8333, 0.4561], ["Si", 0.5, 0.3333, 0.4561], ["Si", 0.6667, 0.6667, 0.4561], ["Si", 0.8333, 0.0, 0.4561], ["Si", 0.6667, 0.1667, 0.4561], ["Si", 0.8333, 0.5, 0.4561], ["Si", 0.0, 0.8333, 0.4561], ["Si", 0.0, 0.3333, 0.4561], ["C", 1.0, 0.5, 0.4418], ["C", 0.1667, 0.8333, 0.4418], ["C", 0.0, 0.0, 0.4418], ["C", 0.1667, 0.3333, 0.4418], ["C", 0.3333, 0.6667, 0.4418], ["C", 0.3333, 0.1667, 0.4418], ["C", 0.5, 0.5, 0.4418], ["C", 0.6667, 0.8333, 0.4418], ["C", 0.5, 1.0, 0.4418], ["C", 0.6667, 0.3333, 0.4418], ["C", 0.8333, 0.6667, 0.4418], ["C", 0.8333, 0.1667, 0.4418], ["Si", 1.0, 0.5, 0.3982], ["Si", 0.1667, 0.8333, 0.3982], ["Si", 0.0, 0.0, 0.3982], ["Si", 0.1667, 0.3333, 0.3982], ["Si", 0.3333, 0.6667, 0.3982], ["Si", 0.3333, 0.1667, 0.3982], ["Si", 0.5, 0.5, 0.3982], ["Si", 0.6667, 0.8333, 0.3982], ["Si", 0.5, 1.0, 0.3982], ["Si", 0.6667, 0.3333, 0.3982], ["Si", 0.8333, 0.6667, 0.3982], ["Si", 0.8333, 0.1667, 0.3982], ["C", 0.1667, 0.6667, 0.3838], ["C", 0.3333, 0.0, 0.3838], ["C", 0.1667, 0.1667, 0.3838], ["C", 0.3333, 0.5, 0.3838], ["C", 0.5, 0.8333, 0.3838], ["C", 0.5, 0.3333, 0.3838], ["C", 0.6667, 0.6667, 0.3838], ["C", 0.8333, 0.0, 0.3838], ["C", 0.6667, 0.1667, 0.3838], ["C", 0.8333, 0.5, 0.3838], ["C", 0.0, 0.8333, 0.3838], ["C", 0.0, 0.3333, 0.3838], ["H", 0.1667, 0.6667, 0.3592], ["H", 0.3333, 0.0, 0.3592], ["H", 0.1667, 0.1667, 0.3592], ["H", 0.3333, 0.5, 0.3592], ["H", 0.5, 0.8333, 0.3592], ["H", 0.5, 0.3333, 0.3592], ["H", 0.6667, 0.6667, 0.3592], ["H", 0.8333, 0.0, 0.3592], ["H", 0.6667, 0.1667, 0.3592], ["H", 0.8333, 0.5, 0.3592], ["H", 0.0, 0.8333, 0.3592], ["H", 0.0, 0.3333, 0.3592], ["Si", 0.9954, 0.4956, 0.0], ["Si", 0.1622, 0.8325, 0.0004], ["Si", 0.9972, 0.996, 0.9991], ["Si", 0.1624, 0.331, 0.999], ["Si", 0.3315, 0.6628, 0.0001], ["Si", 0.3306, 0.1648, 0.0002], ["Si", 0.498, 0.4974, 0.0002], ["Si", 0.6648, 0.8335, 0.9994], ["Si", 0.496, 0.9941, 0.9988], ["Si", 0.6632, 0.3299, 0.001], ["Si", 0.8312, 0.6655, 0.9992], ["Si", 0.8335, 0.1664, 0.9998], ["C", 0.1641, 0.6644, 0.0136], ["C", 0.331, 0.9978, 0.0141], ["C", 0.1638, 0.1651, 0.0133], ["C", 0.3304, 0.4965, 0.0142], ["C", 0.4972, 0.8301, 0.0142], ["C", 0.4979, 0.3315, 0.0148], ["C", 0.6651, 0.6662, 0.0135], ["C", 0.8319, 0.9989, 0.0138], ["C", 0.6641, 0.1629, 0.0138], ["C", 0.8302, 0.4979, 0.014], ["C", 0.9966, 0.8307, 0.0147], ["C", 0.9987, 0.3324, 0.0146], ["Si", 0.1662, 0.6661, 0.0576], ["Si", 0.333, 0.9995, 0.0576], ["Si", 0.1661, 0.1664, 0.0573], ["Si", 0.3325, 0.4991, 0.0577], ["Si", 0.4995, 0.8329, 0.0577], ["Si", 0.4995, 0.333, 0.058], ["Si", 0.6666, 0.6669, 0.0574], ["Si", 0.8331, 0.9997, 0.0574], ["Si", 0.666, 0.1655, 0.0575], ["Si", 0.8328, 0.4997, 0.0577], ["Si", 0.9992, 0.8328, 0.0578], ["Si", 0.0, 0.3332, 0.0578], ["C", 0.1667, 0.5, 0.0722], ["C", 0.3333, 0.8333, 0.0722], ["C", 0.1667, 1.0, 0.0722], ["C", 0.3333, 0.3333, 0.0722], ["C", 0.5, 0.6667, 0.0722], ["C", 0.5, 0.1667, 0.0722], ["C", 0.6667, 0.5, 0.0722], ["C", 0.8333, 0.8333, 0.0722], ["C", 0.6667, 1.0, 0.0722], ["C", 0.8333, 0.3333, 0.0722], ["C", 0.0, 0.6667, 0.0722], ["C", 0.0, 0.1667, 0.0722], ["Si", 0.1667, 0.5, 0.1157], ["Si", 0.3333, 0.8333, 0.1157], ["Si", 0.1667, 1.0, 0.1157], ["Si", 0.3333, 0.3333, 0.1157], ["Si", 0.5, 0.6667, 0.1157], ["Si", 0.5, 0.1667, 0.1157], ["Si", 0.6667, 0.5, 0.1157], ["Si", 0.8333, 0.8333, 0.1157], ["Si", 0.6667, 1.0, 0.1157], ["Si", 0.8333, 0.3333, 0.1157], ["Si", 0.0, 0.6667, 0.1157], ["Si", 0.0, 0.1667, 0.1157], ["C", 0.1667, 0.6667, 0.1302], ["C", 0.3333, 0.0, 0.1302], ["C", 0.1667, 0.1667, 0.1302], ["C", 0.3333, 0.5, 0.1302], ["C", 0.5, 0.8333, 0.1302], ["C", 0.5, 0.3333, 0.1302], ["C", 0.6667, 0.6667, 0.1302], ["C", 0.8333, 0.0, 0.1302], ["C", 0.6667, 0.1667, 0.1302], ["C", 0.8333, 0.5, 0.1302], ["C", 0.0, 0.8333, 0.1302], ["C", 0.0, 0.3333, 0.1302], ["Si", 0.1667, 0.6667, 0.1736], ["Si", 0.3333, 0.0, 0.1736], ["Si", 0.1667, 0.1667, 0.1736], ["Si", 0.3333, 0.5, 0.1736], ["Si", 0.5, 0.8333, 0.1736], ["Si", 0.5, 0.3333, 0.1736], ["Si", 0.6667, 0.6667, 0.1736], ["Si", 0.8333, 0.0, 0.1736], ["Si", 0.6667, 0.1667, 0.1736], ["Si", 0.8333, 0.5, 0.1736], ["Si", 0.0, 0.8333, 0.1736], ["Si", 0.0, 0.3333, 0.1736], ["C", 1.0, 0.5, 0.1879], ["C", 0.1667, 0.8333, 0.1879], ["C", 0.0, 0.0, 0.1879], ["C", 0.1667, 0.3333, 0.1879], ["C", 0.3333, 0.6667, 0.1879], ["C", 0.3333, 0.1667, 0.1879], ["C", 0.5, 0.5, 0.1879], ["C", 0.6667, 0.8333, 0.1879], ["C", 0.5, 1.0, 0.1879], ["C", 0.6667, 0.3333, 0.1879], ["C", 0.8333, 0.6667, 0.1879], ["C", 0.8333, 0.1667, 0.1879], ["Si", 1.0, 0.5, 0.2314], ["Si", 0.1667, 0.8333, 0.2314], ["Si", 0.0, 0.0, 0.2314], ["Si", 0.1667, 0.3333, 0.2314], ["Si", 0.3333, 0.6667, 0.2314], ["Si", 0.3333, 0.1667, 0.2314], ["Si", 0.5, 0.5, 0.2314], ["Si", 0.6667, 0.8333, 0.2314], ["Si", 0.5, 1.0, 0.2314], ["Si", 0.6667, 0.3333, 0.2314], ["Si", 0.8333, 0.6667, 0.2314], ["Si", 0.8333, 0.1667, 0.2314], ["C", 0.1667, 0.6667, 0.2459], ["C", 0.3333, 0.0, 0.2459], ["C", 0.1667, 0.1667, 0.2459], ["C", 0.3333, 0.5, 0.2459], ["C", 0.5, 0.8333, 0.2459], ["C", 0.5, 0.3333, 0.2459], ["C", 0.6667, 0.6667, 0.2459], ["C", 0.8333, 0.0, 0.2459], ["C", 0.6667, 0.1667, 0.2459], ["C", 0.8333, 0.5, 0.2459], ["C", 0.0, 0.8333, 0.2459], ["C", 0.0, 0.3333, 0.2459], ["H", 0.1667, 0.6667, 0.2705], ["H", 0.3333, 0.0, 0.2705], ["H", 0.1667, 0.1667, 0.2705], ["H", 0.3333, 0.5, 0.2705], ["H", 0.5, 0.8333, 0.2705], ["H", 0.5, 0.3333, 0.2705], ["H", 0.6667, 0.6667, 0.2705], ["H", 0.8333, 0.0, 0.2705], ["H", 0.6667, 0.1667, 0.2705], ["H", 0.8333, 0.5, 0.2705], ["H", 0.0, 0.8333, 0.2705], ["H", 0.0, 0.3333, 0.2705], ["N", 0.8145, 0.1382, 0.8468], ["N", 0.477, 0.6947, 0.9089], ["Ti", 0.8415, 0.0025, 0.8761], ["Zr", 0.9939, 0.8466, 0.696], ["O", 0.694, 0.3673, 0.7805], ["Zr", 0.2794, 0.59, 0.875], ["O", 0.1583, 0.3391, 0.9607], ["O", 0.8174, 0.8312, 0.8995], ["N", 0.2207, 0.456, 0.7851], ["O", 0.0904, 0.7414, 0.781], ["O", 0.0007, 0.0477, 0.854], ["O", 0.3408, 0.3396, 0.7241], ["O", 0.5038, 0.5636, 0.7843], ["O", 0.8251, 0.1623, 0.6664], ["Zr", 0.5202, 0.3574, 0.7001], ["O", 0.9887, 0.4913, 0.9616], ["O", 0.6649, 0.8362, 0.6676], ["N", 0.6833, 0.3445, 0.6708], ["O", 0.3248, 0.857, 0.7218], ["O", 0.961, 0.4686, 0.7879], ["Zr", 0.1919, 0.6382, 0.8027], ["Ti", 0.7637, 0.2816, 0.804], ["O", 0.1516, 0.8264, 0.9625], ["Zr", 0.8565, 0.5653, 0.7625], ["Zr", 0.1525, 0.6713, 0.9351], ["O", 0.3432, 0.1671, 0.9625], ["N", 0.3521, 0.0709, 0.7772], ["O", 0.2963, 0.7751, 0.9], ["Ti", 0.6642, 0.6951, 0.8074], ["O", 0.1662, 0.6838, 0.8463], ["Zr", 0.3471, 0.4872, 0.9333], ["O", 0.6544, 0.3227, 0.9625], ["O", 0.6031, 0.0908, 0.7955], ["O", 0.8491, 0.1807, 0.9624], ["O", 0.8499, 0.6664, 0.6678], ["Zr", 0.6958, 0.1666, 0.698], ["Zr", 0.8546, 0.0171, 0.7594], ["O", 0.3285, 0.6701, 0.6667], ["O", 0.6581, 0.8418, 0.9617], ["O", 0.3291, 0.6566, 0.9618], ["Zr", 0.1437, 0.1861, 0.6985], ["O", 0.3984, 0.666, 0.8338], ["Ti", 0.5563, 0.8725, 0.9321], ["Ti", 0.3396, 0.011, 0.6951], ["O", 0.3382, 0.1708, 0.6691], ["N", 0.6697, 0.0009, 0.73], ["Zr", 0.1899, 0.6706, 0.6957], ["O", 0.5738, 0.5554, 0.8383], ["Zr", 0.552, 0.8992, 0.8243], ["Zr", 0.6715, 0.1737, 0.8769], ["O", 0.9591, 0.1544, 0.9065], ["O", 0.3856, 0.814, 0.7885], ["Zr", 0.6136, 0.6448, 0.8822], ["Zr", 0.4387, 0.1515, 0.8189], ["Ti", 0.3584, 0.4582, 0.8189], ["O", 0.0165, 0.0443, 0.7903], ["Zr", 0.1435, 0.949, 0.7873], ["N", 0.499, 0.1473, 0.7193], ["Ti", 0.8345, 0.5012, 0.6948], ["N", 0.0091, 0.1844, 0.7323], ["O", 0.834, 0.662, 0.9614], ["N", 0.4647, 0.0023, 0.8513], ["O", 0.1678, 0.3299, 0.6672], ["O", 0.1705, 0.0089, 0.7185], ["O", 0.6639, 0.2903, 0.8387], ["N", 0.4933, 0.9908, 0.9584], ["O", 0.5021, 0.0182, 0.6678], ["O", 0.162, 0.9596, 0.9006], ["Ti", 0.4907, 0.1558, 0.9437], ["O", 0.5131, 0.177, 0.9037], ["O", 0.8306, 0.3254, 0.909], ["O", 0.6655, 0.9988, 0.901], ["O", 0.8881, 0.2027, 0.786], ["O", 0.3467, 0.2863, 0.8198], ["O", 0.4896, 0.4915, 0.9627], ["O", 0.15, 0.4827, 0.9131], ["O", 0.1716, 0.4011, 0.8434], ["O", 0.0105, 0.5198, 0.668], ["O", 0.8151, 0.6922, 0.7898], ["O", 0.4991, 0.6913, 0.7252], ["Zr", 0.0166, 0.1972, 0.8257], ["Zr", 0.3662, 0.5126, 0.7473], ["N", 0.9876, 0.6631, 0.9118], ["O", 0.6812, 0.8285, 0.8491], ["O", 0.858, 0.3567, 0.7224], ["O", 0.9943, 0.6575, 0.7212], ["Zr", 0.9869, 0.8545, 0.9274], ["Ti", 0.6571, 0.8362, 0.709], ["Ti", 0.9704, 0.2885, 0.9311], ["O", 0.6844, 0.8696, 0.7907], ["O", 0.3747, 0.4599, 0.8877], ["O", 0.6666, 0.5136, 0.9027], ["N", 0.7055, 0.5018, 0.7235], ["Zr", 0.0185, 0.3609, 0.7508], ["O", 0.996, 0.9837, 0.962], ["O", 0.5054, 0.4858, 0.668], ["O", 0.8286, 0.8563, 0.7272], ["Zr", 0.2442, 0.8885, 0.8693], ["Zr", 0.4708, 0.9905, 0.7547], ["Zr", 0.8036, 0.4949, 0.9288], ["N", 0.0075, 0.0068, 0.6697], ["N", 0.1725, 0.8395, 0.6706], ["O", 0.1901, 0.5264, 0.7282], ["O", 0.2174, 0.9867, 0.8302]]}, "definitions": "The barrier for holes is the channel's valence edge less the insulator's, and that for electrons is the insulator's conduction edge less the channel's. By our own rule, the glass's valence edge passes over one filled level for every 20 anions, which in oxides usually puts it 0.2 to 0.7 eV under the highest, and with nitrogen can put it further. Its conduction edge passes over up to as many empty levels that are spread over fewer than ten atoms.", "run_times": ["r²SCAN and HSE06 on the channel's crystal (8 atoms): 8 s on 16 vCPUs (Intel Xeon).", "melt, quench and vibrations of the glass with PET-MAD, 6 runs (104 atoms): 1,707 to 2,319 s each on 4 vCPUs (AMD EPYC).", "r²SCAN relaxation of the glass in the DFT code, 6 runs (104 atoms): 176 to 435 s each on 16 vCPUs (AMD EPYC, Intel Xeon).", "levels of the glass in the DFT code, once with HSE06 and twice with dielectric-dependent PBE0, 6 runs (104 atoms): 239 to 404 s each on 16 vCPUs (AMD EPYC, Intel Xeon).", "melt and quench of the insulator on the channel with PET-MAD, 10 runs (272 atoms): 849 to 2,613 s each on 16 vCPUs (AMD EPYC, Intel Xeon).", "r²SCAN relaxation of the stack in the DFT code, 10 runs (368 atoms): 229 to 447 s each on 16 vCPUs (Intel Xeon)."]}